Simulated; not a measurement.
{"title": "The residual resistivity of RuAl (CsCl type) with a long-range order of 0.00", "composition, at.%": {"Ru": 50.0, "Al": 50.0}, "the perfect crystal": "RuAl (CsCl type), Pm-3m (221)", "series": ["The residual resistivity of RuAl (CsCl type) as it loses its order", "The residual resistivity of aluminides with a long-range order of about 0"], "method": "The Kubo–Greenwood formula, summed by our own script on the levels and velocities of plane-wave PAW DFT in VASP 6.6.1, in PBEsol, r²SCAN and LDA, all on structures that PBEsol relaxed at 400 eV on 2×2×2 k-points. Each method has one self-consistent run on each cell, on 8 other inequivalent k-points, at 400 eV, with a Gaussian smearing of 0.1 eV and the PBE PAW datasets Al and Ru. The moments are collinear and began parallel, but were free to turn over, and no other magnetic order was tried. Each spin's resistivity is fitted alone, and the two are combined in parallel, as if no spin flipped. PBEsol comes first, since r²SCAN tends to overestimate metals' moments. Since weak moments are easily lost, each run's charge first settled without spin, and moments of 1.2 μB on each Ru then had 20 steps of plain mixing, before Pulay's. The atoms' relaxation had no spin. The perfect crystal was run without spin. A periodic cell conducts perfectly by itself, so each one's conductivity, as a mean over directions, was summed with an added scattering rate η of 0.1 to 0.5 eV (a Lorentzian's half width), and fitted to 1/(ρ + aη) + cη. The result is the cells' mean ρ, and the extrapolation is our own. The atoms are at rest, so it leaves out phonons, as well as grain boundaries, surfaces, spin–orbit coupling and localisation beyond the cell.", "structures found by": "Three supercells of different shapes each had 106 Ru and 106 Al sites. In each, 53 random atoms of each element swapped places. The long-range order is 1 less the shares of each element's sites that hold the other, so that 0 is random. Each cell was shaken and relaxed on the learned potential PET-MAD, and PBEsol then relaxed its atoms and its cell. The disorder is frozen in, and wasn't annealed. We didn't calculate whether the crystal would hold so much, or would hold it in this form, so a real film may instead have other defects, clusters or a second phase.", "our tests": "We compared about 680 of our results with about 3 defects for each 100 sites, in PBEsol, with the dilute limit by another method and program, which they needn't match exactly. In hosts with ample carriers, about 530 defects with no spin gave a median of 0.99 times that limit, with four fifths between 0.78 and 1.22 times, and all between 0.3 and 2.5. Another 70 weak scatterers, whose limit is under 5 µΩ·cm, gave 0.8 to 2.3 times, and 34 that were run with spin 0.2 to 1.9. In semimetals and other hosts with few carriers, 46 gave 0.1 to 3.3 times. That leaves out the cases that we call unresolved and ten whose guests lay in another place, and no larger amount was compared. The functionals share these errors, so their spread is no bound on them.", "lab check": "This method narrowly passed its lab check on crystals. r²SCAN (or PBEsol, for three with moments) was off by a factor of 1.32 on average, where our limit for passing is 1.35, against the measured residual resistivities of 21 crystals with 2 to 26% of vacancies or solutes. It gave 0.6 to 1.3 times the measured value, but 3.5 times for one nitride whose perfect crystal is unstable. It put in the right order all ten pairs that differ only in amount, and whose measured values differ by over 20%. None had interstitials or exchanged atoms, and none was of NiAl, TiN, Ru, Mo, Rh or Ir.", "doubts": ["Its moments began parallel, and its electrons' spins never flip. Unaligned moments or spin–orbit coupling could raise the value. r²SCAN tends to overestimate metals' moments.", "Some of these results are doubtful; see the notes after them."], "results": {"PBEsol": {"the residual resistivity, in µΩ·cm": 183, "the same from each cell alone, µΩ·cm": [172, 174, 204], "the same from η of 0.2 to 0.6 eV, µΩ·cm": 181, "the same for each spin alone, along the starting moments and against them, as a mean over the cells with spin, µΩ·cm": [370, 370], "states at the Fermi level, per eV and atom": 0.67, "the perfect crystal's states there": 0.81, "energy over the perfect crystal, eV per atom": 0.326, "mean and largest size of an atom's moment, μB": [0.0, 0.01], "each cell's net moment and the sum of its atoms' moments' sizes, μB": [[0.0, 0.0], [0.0, 0.0], [0.0, 0.0]]}, "r²SCAN": {"the residual resistivity, in µΩ·cm": 193, "the same from each cell alone, µΩ·cm": [179, 182, 217], "the same from η of 0.2 to 0.6 eV, µΩ·cm": 190, "the same for each spin alone, along the starting moments and against them, as a mean over the cells with spin, µΩ·cm": [380, 390], "states at the Fermi level, per eV and atom": 0.61, "the perfect crystal's states there": 0.78, "energy over the perfect crystal, eV per atom": 0.36, "mean and largest size of an atom's moment, μB": [0.01, 0.61], "each cell's net moment and the sum of its atoms' moments' sizes, μB": [[2.2, 2.4], [2.0, 2.2], [2.2, 3.4]]}, "LDA": {"the residual resistivity, in µΩ·cm": 182, "the same from each cell alone, µΩ·cm": [171, 173, 202], "the same from η of 0.2 to 0.6 eV, µΩ·cm": 180, "the same for each spin alone, along the starting moments and against them, as a mean over the cells with spin, µΩ·cm": [360, 360], "states at the Fermi level, per eV and atom": 0.67, "the perfect crystal's states there": 0.81, "energy over the perfect crystal, eV per atom": 0.333, "mean and largest size of an atom's moment, μB": [0.0, 0.0], "each cell's net moment and the sum of its atoms' moments' sizes, μB": [[0.0, 0.0], [0.0, 0.0], [0.0, 0.0]]}}, "the methods' range, as % of their mean": 6, "the relaxed cells, in PBEsol": {"density, g/cm³": 7.67, "the perfect crystal's density, g/cm³": 8.06, "swelling over the perfect crystal with as many sites, % by volume (unsure by 0.5 points or more)": 5.1, "the largest principal strain of any cell against the perfect crystal, at equal volumes, % (unsure by up to 2 points)": 10.6, "rms move of the atoms from their sites, Å": 0.41, "shortest and typical distance from an atom of the first element to the nearest of the second, Å": {"Al–Al": [2.47, 2.63], "Al–Ru": [2.38, 2.53], "Ru–Ru": [2.48, 2.64]}}, "the first cell": {"vectors, Å": [[0.042, -12.965, 6.982], [2.773, -5.837, -12.652], [13.488, 2.967, 3.044]], "atoms, Å": [["Al", 4.26, -11.03, -7.51], ["Al", 2.93, -15.37, -5.96], ["Al", 4.04, -13.9, -1.29], ["Al", 2.78, -12.71, -5.63], ["Al", 2.75, -12.08, -2.89], ["Al", 2.74, -9.35, -9.19], ["Al", 4.17, -7.41, -8.04], ["Al", 2.72, -9.14, -6.37], ["Al", 4.16, -8.2, -4.45], ["Al", 4.01, -7.63, -1.57], ["Al", 2.68, -9.32, 0.05], ["Al", 4.09, -8.22, 2.22], ["Al", 2.82, -9.96, 3.89], ["Al", 2.6, -5.64, -10.06], ["Al", 3.9, -4.71, -7.63], ["Al", 3.79, -4.39, -5.04], ["Al", 2.61, -5.94, -3.33], ["Al", 4.19, -4.71, 1.47], ["Al", 3.95, -14.51, 2.48], ["Al", 2.87, -2.89, -0.28], ["Al", 4.14, -1.95, 1.87], ["Al", 6.79, -14.51, -4.02], ["Al", 5.4, -16.04, -2.46], ["Al", 6.95, -13.86, -1.19], ["Al", 5.6, -12.73, -5.73], ["Al", 5.49, -12.21, -2.97], ["Al", 6.72, -11.02, 1.67], ["Al", 6.89, -7.26, -8.06], ["Al", 5.79, -9.15, -6.33], ["Al", 5.57, -9.65, -2.67], ["Al", 5.47, -9.31, 0.05], ["Al", 5.55, -10.09, 3.86], ["Al", 6.91, -7.94, 4.66], ["Al", 5.39, -9.69, 6.55], ["Al", 9.66, -14.41, -3.82], ["Al", 5.52, -5.66, -9.89], ["Al", 6.73, -4.35, -5.14], ["Al", 5.5, -6.07, -3.36], ["Al", 6.72, -5.07, -0.93], ["Al", 9.58, -11.04, -7.51], ["Al", 5.37, -15.6, 0.33], ["Al", 6.74, -1.56, -4.54], ["Al", 5.26, -3.33, -2.77], ["Al", 8.26, -12.8, -5.73], ["Al", 9.5, -10.65, -4.66], ["Al", 8.32, -12.12, -2.79], ["Al", 9.48, -10.83, 1.83], ["Al", 8.11, -12.61, 3.55], ["Al", 9.57, -8.04, -4.23], ["Al", 9.58, -7.53, -1.51], ["Al", 8.12, -9.19, 0.03], ["Al", 8.24, -9.73, 6.55], ["Al", 9.42, -4.75, -7.6], ["Al", 8.11, -6.46, -5.93], ["Al", 8.23, -6.02, -3.23], ["Al", 9.69, -4.98, -0.93], ["Al", 8.32, -2.54, -6.55], ["Al", 8.06, -3.33, -2.88], ["Al", 9.37, -1.35, -1.73], ["Al", 11.07, -12.83, -5.63], ["Al", 12.27, -10.69, -4.7], ["Al", 12.17, -11.44, -0.89], ["Al", 10.73, -13.14, 0.79], ["Al", 12.29, -10.95, 1.9], ["Al", 10.86, -12.56, 3.6], ["Al", 10.89, -8.96, -6.46], ["Al", 10.91, -9.7, -2.53], ["Al", 10.98, -9.22, 0.12], ["Al", 12.19, -8.32, 2.34], ["Al", 12.18, -8.02, 5.04], ["Al", 12.16, -8.54, 8.55], ["Al", 10.77, -5.73, -9.82], ["Al", 12.09, -4.66, 1.45], ["Al", 12.24, -5.25, 5.34], ["Al", 14.97, -10.79, -4.69], ["Al", 12.16, -1.91, -4.62], ["Al", 10.84, -3.5, -2.85], ["Al", 12.18, -1.29, -1.77], ["Al", 12.09, -2.01, 1.89], ["Al", 10.63, -3.69, 3.57], ["Al", 12.04, -1.62, 4.6], ["Al", 10.68, -0.29, 0.24], ["Al", 12.1, 1.77, 1.15], ["Al", 10.65, 0.08, 3.03], ["Al", 13.55, -3.09, -9.24], ["Al", 13.45, -12.48, -3.05], ["Al", 15.01, -11.39, -0.87], ["Al", 13.72, -13.23, 0.67], ["Al", 14.91, -10.91, 1.89], ["Al", 13.73, -12.68, 3.58], ["Al", 13.46, -9.0, -6.43], ["Al", 14.67, -8.14, -4.31], ["Al", 14.8, -7.79, -1.64], ["Al", 1.53, -11.56, 5.59], ["Al", 14.71, -4.37, -5.12], ["Al", 14.89, -5.16, -1.2], ["Al", 13.57, -6.84, 0.5], ["Al", 13.56, -6.2, 3.22], ["Al", 1.53, -7.82, 4.65], ["Al", 13.55, -3.51, -2.91], ["Al", 13.44, -3.04, -0.26], ["Al", 1.49, -5.14, -1.04], ["Al", 1.42, -4.81, 1.66], ["Al", 13.66, -0.32, 0.18], ["Al", 1.55, -1.15, -1.96], ["Al", 13.54, 0.18, 3.01], ["Ru", 16.11, -9.0, -6.25], ["Ru", 13.51, 2.69, 3.01], ["Ru", 4.14, -16.98, -4.44], ["Ru", 4.15, -14.08, -3.94], ["Ru", 2.8, -15.95, -2.3], ["Ru", 4.15, -10.8, -4.95], ["Ru", 4.08, -11.33, -0.88], ["Ru", 2.7, -12.79, 0.82], ["Ru", 4.14, -10.81, 1.77], ["Ru", 2.8, -12.46, 3.42], ["Ru", 4.12, -11.62, 5.52], ["Ru", 2.86, -9.57, -2.68], ["Ru", 4.32, -8.01, 4.87], ["Ru", 2.64, -6.68, -6.03], ["Ru", 4.19, -5.17, -1.39], ["Ru", 2.75, -6.71, 0.5], ["Ru", 2.84, -6.21, 3.23], ["Ru", 6.98, -11.19, -7.36], ["Ru", 2.85, -15.6, 0.43], ["Ru", 2.69, -3.37, -2.8], ["Ru", 4.14, -1.18, -1.87], ["Ru", 2.73, -0.27, 0.22], ["Ru", 6.85, -17.06, -4.52], ["Ru", 5.42, -15.28, -6.17], ["Ru", 7.02, -10.83, -4.57], ["Ru", 6.84, -11.31, -0.92], ["Ru", 5.39, -13.07, 0.69], ["Ru", 5.45, -12.59, 3.44], ["Ru", 6.82, -11.71, 5.61], ["Ru", 5.54, -9.36, -9.0], ["Ru", 6.88, -8.08, -4.29], ["Ru", 6.72, -7.5, -1.63], ["Ru", 6.84, -8.4, 2.14], ["Ru", 6.6, -4.59, -7.71], ["Ru", 5.37, -6.37, -5.94], ["Ru", 5.39, -6.78, 0.59], ["Ru", 6.84, -4.58, 1.59], ["Ru", 5.49, -6.26, 3.18], ["Ru", 6.7, -1.37, -1.89], ["Ru", 5.41, -2.95, -0.16], ["Ru", 6.78, -2.01, 1.9], ["Ru", 5.38, -3.59, 3.56], ["Ru", 9.48, -7.33, -8.15], ["Ru", 5.4, -0.23, 0.22], ["Ru", 6.73, -11.14, 8.25], ["Ru", 8.1, -15.96, -2.33], ["Ru", 9.53, -13.9, -1.31], ["Ru", 9.6, -11.22, -0.65], ["Ru", 8.16, -12.92, 0.93], ["Ru", 9.5, -11.65, 5.58], ["Ru", 8.38, -9.03, -6.39], ["Ru", 8.35, -9.52, -2.51], ["Ru", 9.49, -8.27, 2.28], ["Ru", 8.16, -10.07, 3.84], ["Ru", 9.46, -7.97, 4.88], ["Ru", 12.21, -14.51, -4.0], ["Ru", 8.16, -5.67, -9.78], ["Ru", 9.33, -4.36, -4.91], ["Ru", 8.19, -6.68, 0.59], ["Ru", 9.45, -4.57, 1.54], ["Ru", 8.18, -6.24, 3.16], ["Ru", 9.43, -5.26, 5.35], ["Ru", 9.59, -1.61, -4.26], ["Ru", 8.1, -2.99, -0.16], ["Ru", 9.44, -1.93, 1.86], ["Ru", 8.05, -3.6, 3.56], ["Ru", 12.18, -7.42, -8.1], ["Ru", 8.0, -0.35, 0.19], ["Ru", 9.54, 1.67, 1.36], ["Ru", 10.83, -16.09, -2.23], ["Ru", 12.15, -14.04, -1.25], ["Ru", 10.89, -12.17, -3.02], ["Ru", 12.23, -11.7, 5.62], ["Ru", 12.14, -8.12, -4.24], ["Ru", 12.23, -7.73, -1.63], ["Ru", 10.85, -10.04, 3.9], ["Ru", 10.81, -9.65, 6.56], ["Ru", 12.09, -4.82, -7.57], ["Ru", 10.79, -6.47, -5.93], ["Ru", 12.09, -4.46, -4.99], ["Ru", 10.83, -6.02, -3.2], ["Ru", 12.32, -5.13, -1.1], ["Ru", 10.9, -6.74, 0.61], ["Ru", 10.96, -6.26, 3.34], ["Ru", 10.9, -6.94, 6.93], ["Ru", 10.83, -2.75, -6.62], ["Ru", 10.89, -2.82, -0.24], ["Ru", 14.87, -4.85, -7.73], ["Ru", 14.88, -13.91, -1.53], ["Ru", 1.41, -14.59, 2.53], ["Ru", 13.65, -9.9, -2.66], ["Ru", 13.57, -9.5, 0.14], ["Ru", 1.32, -11.26, -0.77], ["Ru", 13.55, -10.01, 4.0], ["Ru", 1.34, -10.91, 1.89], ["Ru", 13.57, -9.59, 6.64], ["Ru", 13.47, -6.46, -5.99], ["Ru", 13.66, -6.05, -3.25], ["Ru", 1.24, -7.58, -1.75], ["Ru", 1.42, -8.3, 2.16], ["Ru", 13.61, -6.87, 7.14], ["Ru", 13.44, -2.77, -6.72], ["Ru", 14.77, -1.77, -4.58], ["Ru", 14.71, -1.46, -1.87], ["Ru", 13.28, -3.6, 3.55], ["Ru", 4.19, -7.71, -10.7]]}, "notes_on_the_results": {"doubts": ["A cell changed its shape by 11%, which a film's surroundings might not allow. So it may no longer have the named structure."]}, "run_times": ["relaxations with the learned potential PET-MAD, and not DFT, 4 runs (212 atoms): 30 to 221 s each on 4 vCPUs (AMD EPYC).", "PBEsol relaxation, in VASP, 7 runs (212 atoms): 550 to 22,043 s each on 32 vCPUs (AMD EPYC, Intel Xeon).", "r²SCAN single point with optical matrix elements, in VASP, 6 runs (212 atoms): 1,900 to 12,775 s each on 32 vCPUs (AMD EPYC).", "PBEsol single point with optical matrix elements, in VASP, 6 runs (212 atoms): 965 to 4,443 s each on 32 vCPUs (AMD EPYC, Intel Xeon).", "LDA single point with optical matrix elements, in VASP, 6 runs (212 atoms): 1,950 to 9,973 s each on 32 vCPUs (AMD EPYC)."]}